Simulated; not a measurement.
{"formula": "ThPtSn", "space_group": "F-43m", "property": "large polarons", "method": {"name": "r²SCAN, by Fröhlich's model and Feynman's solution of it, from the band masses, the Born charges and the vibrations at Γ", "program": "dft", "known_error": "In our tests on six simple semiconductors and halides, the electrons' coupling lay within 20% of the value that follows from measurements in five (listed by Devreese, arXiv:cond-mat/0004497) and was half of it in CuCl (whose measured phonon we took from memory), and holes, edges of d or f bands and compounds of Pb, Bi or Po weren't tested."}, "notes": ["Spin–orbit coupling is left out. Where an edge is made of the levels of Th or Pt or Sn, other than s levels, it can change that carrier's mass severalfold, and the other values change with the mass.", "Masses are in electron masses, at the polar phonons' energy from each band edge, and α is the Fröhlich coupling. The model leaves out short-range forces, which can trap a carrier whatever its α.", "Here k is in the reciprocal vectors of the cell that is given.", "The remaining notes are on the crystal's structure and ground state.", "In an intermetallic compound, boride, carbide or silicide of a transition metal, the gap in r²SCAN can be too wide as well as too narrow.", "With spin–orbit coupling a gap in r²SCAN is usually too narrow, so it needn't be nearer the real one than the gap without."], "caution": "Some of these results are doubtful; see the notes after them.", "values": {"electron_frohlich_coupling": null, "electron_polaron_binding_meV": null, "electron_polaron_mass_m_e": null, "hole_frohlich_coupling": 0.094, "hole_polaron_binding_meV": 1.4, "hole_polaron_mass_m_e": 0.49, "mean_longitudinal_polar_phonon_meV": 15}, "structure": {"cell": {"a": 6.797}, "sites": [["Th", "4a", 0, 0, 0], ["Pt", "4c", 0.25, 0.25, 0.25], ["Sn", "4b", 0.5, 0.5, 0.5]], "relaxed_in": "r²SCAN", "starting_structure": "a calculated one from the Materials Project"}, "ground_state": {"method": "r²SCAN", "program": "dft", "energy_above_hull_meV_per_atom": 0, "magnetic_order": "none"}, "notes_on_the_results": {"notes": ["ε∞ is 21.94 and ε₀ is 24.4, and 1/ε∞ − 1/ε₀, as a mean over directions, is 0.00464. The longitudinal polar modes that screen most lie between 14 and 18 meV.", "Electrons, at a point near k = (0.63, 0, 0): the conductivity mass is 0.36, and α uses ⟨√m⟩² = 0.40. Summed over the polar modes, α is 0.09, and with a mean phonon of 15 meV the length √(ħ/2mω) is 25.5 Å. The polaron is bound by 1.3 meV, and its mass is 0.36. With the band's anisotropy, the coupling is taken to add to the polaron's mass as α = 0.10 would in a round band. By direction and band, the masses run from about 0.25 to 1.3 or more, so one mass stands for them only roughly. None of these numbers for the electrons counts as a value, since in r²SCAN another valley at Γ, or a flat stretch of the band, lies within 0.05 eV of their edge, and the model leaves that out.", "Holes, at Γ: the conductivity mass is 0.49, and α uses ⟨√m⟩² = 0.44, over 3 bands. Summed over the polar modes, α is 0.09, and with a mean phonon of 15 meV the length √(ħ/2mω) is 24.5 Å. The polaron is bound by 1.4 meV, and its mass is 0.49. By direction and band, the masses run from about 0.068 to 1.8 or more, so one mass stands for them only roughly. Another valley at X, 0.09 eV further from the gap, is left out.", "With so narrow a calculated gap, ε∞ and a light band's mass can be far off, and the polarons' values with them."]}, "run_times": {"this_property": ["r²SCAN DFPT Γ-point phonons, permittivity and Born charges with their ground state (3 atoms, 7×7×7 k-mesh, 12×12×12 k-mesh for the density and further k-points of its own for the field's response): 46 s on 4 vCPUs (AMD EPYC).", "r²SCAN single point with band energies, 9 runs (3 atoms, 7×7×7 k-mesh): from 4 s (bands at 9 k-points) to 7 s (bands at 49 k-points) on 4 vCPUs (AMD EPYC), summing to 49 s.", "Together these used 6.3 vCPU-minutes."]}}